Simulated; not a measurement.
{"series": "Core levels after adsorption of the compounds MMe3 on α-quartz SiO₂(0001) with 9.7 geminal silanols per nm²", "what_changes": "the central atom M", "about": "These values are gathered from the members' own records, and the series may have further members that aren't given here. A pair of members is compared in the methods that have both. The methods disagree on it if two put it in opposite orders, each by more than any stated margin, and it's otherwise too close to tell if one is within that margin. Signs are counted likewise. A percentage is null where the mean size is within the margin. Agreement between methods doesn't show that they're right.", "quantities": [{"quantity": "shift of the named atom's line from the free molecule's, in eV", "methods_and_checks": ["Plane-wave PAW DFT in VASP 6.6.1, as the difference of total energies with and without a core hole, corrected on a surface for the hole's periodic images. Each functional takes the same structure, which r²SCAN+rVV10 in our DFT code relaxed, mostly from a learned potential's proposal. Each element's binding energies are tied to one measured line, so the functionals' agreement on their size shows little, and it's their changes between members that test them. The runs have a frozen core, and on our test molecules r²SCAN's 2p shifts of Al, Si, P and S were on average 6 to 7% larger than all-electron PySCF's, by up to 0.6 eV, and some metals' were off by as large a share or more. A small shift whose initial- and final-state parts nearly cancel can be off by a larger one. A member with unlike atoms of an element gives the sort that its note names. Unless the quantity names an element, that atom can be of another element from one member to the next, as the one that binds comes first. Outside metals each face has its own zero, its vacuum level, so a change of binding energy between faces includes that of their potentials, and spectra wouldn't show it as it stands. Members can differ in their site and coverage, and their own records have the known errors."], "members": [{"member": "AlMe3", "note": "2p3/2 of Al in AlMe3, bonded to 3 C, and to O of the surface; counted from free AlMe3's Al bonded to 3 C; its sort is unchecked against measurements", "r²SCAN": -1.44, "HSE06": -1.46, "PBEsol": -1.51}, {"member": "GaMe3", "note": "2p3/2 of Ga in GaMe3, bonded to 3 C, and to O of the surface; counted from free GaMe3's Ga bonded to 3 C; its sort is unchecked against measurements", "r²SCAN": -1.15, "HSE06": -1.16, "PBEsol": -1.21}, {"member": "InMe3", "note": "3d5/2 of In in InMe3, bonded to 3 C, and to O of the surface; counted from free InMe3's In bonded to 3 C; its sort is unchecked against measurements", "r²SCAN": -1.02, "HSE06": -1.02, "PBEsol": -1.07}], "agreement": {"margin": 0.1, "all methods": {"on_each_member's_sign": {"agree": 3, "disagree": 0}, "on_each_pair's_order": {"agree": 3, "disagree": 0}}, "HSE06 against r²SCAN": {"on_each_member's_sign": {"agree": 3, "disagree": 0}, "on_each_pair's_order": {"agree": 3, "disagree": 0}, "mean_difference": -0.01, "mean_absolute_difference_as_percent_of_the_mean_size": 0.8, "mean_absolute_difference_in_changes_between_members_as_percent_of_their_mean_size": 4.8}, "PBEsol against r²SCAN": {"on_each_member's_sign": {"agree": 3, "disagree": 0}, "on_each_pair's_order": {"agree": 3, "disagree": 0}, "mean_difference": -0.06, "mean_absolute_difference_as_percent_of_the_mean_size": 5.0, "mean_absolute_difference_in_changes_between_members_as_percent_of_their_mean_size": 4.8}}}, {"quantity": "C 1s binding energy from the clean face's vacuum level, in eV", "methods_and_checks": ["Plane-wave PAW DFT in VASP 6.6.1, as the difference of total energies with and without a core hole, corrected on a surface for the hole's periodic images. Each functional takes the same structure, which r²SCAN+rVV10 in our DFT code relaxed, mostly from a learned potential's proposal. Each element's binding energies are tied to one measured line, so the functionals' agreement on their size shows little, and it's their changes between members that test them. The runs have a frozen core, and on our test molecules r²SCAN's 2p shifts of Al, Si, P and S were on average 6 to 7% larger than all-electron PySCF's, by up to 0.6 eV, and some metals' were off by as large a share or more. A small shift whose initial- and final-state parts nearly cancel can be off by a larger one. A member with unlike atoms of an element gives the sort that its note names. Unless the quantity names an element, that atom can be of another element from one member to the next, as the one that binds comes first. Outside metals each face has its own zero, its vacuum level, so a change of binding energy between faces includes that of their potentials, and spectra wouldn't show it as it stands. Members can differ in their site and coverage, and their own records have the known errors."], "members": [{"member": "AlMe3", "note": "1s of C in AlMe3, bonded to 3 H and Al; its sort is unchecked against measurements", "r²SCAN": 288.3, "HSE06": 288.32, "PBEsol": 288.35}, {"member": "GaMe3", "note": "1s of C in GaMe3, bonded to 3 H and Ga; its sort is unchecked against measurements", "r²SCAN": 288.71, "HSE06": 288.73, "PBEsol": 288.77}, {"member": "InMe3", "note": "1s of C in InMe3, bonded to 3 H and In; its sort is unchecked against measurements", "r²SCAN": 288.62, "HSE06": 288.65, "PBEsol": 288.7}], "agreement": {"margin": 0.1, "all methods": {"on_each_member's_sign": {"agree": 3, "disagree": 0}, "on_each_pair's_order": {"agree": 2, "disagree": 0, "too_close_to_tell": 1}}, "HSE06 against r²SCAN": {"on_each_member's_sign": {"agree": 3, "disagree": 0}, "on_each_pair's_order": {"agree": 2, "disagree": 0, "too_close_to_tell": 1}, "mean_difference": 0.0233, "mean_absolute_difference_as_percent_of_the_mean_size": 0.0, "mean_absolute_difference_in_changes_between_members_as_percent_of_their_mean_size": 2.4}, "PBEsol against r²SCAN": {"on_each_member's_sign": {"agree": 3, "disagree": 0}, "on_each_pair's_order": {"agree": 2, "disagree": 0, "too_close_to_tell": 1}, "mean_difference": 0.0633, "mean_absolute_difference_as_percent_of_the_mean_size": 0.0, "mean_absolute_difference_in_changes_between_members_as_percent_of_their_mean_size": 7.3}}}, {"quantity": "shift from the substrate's own line, of a surface atom that the species has changed, in eV", "methods_and_checks": ["Plane-wave PAW DFT in VASP 6.6.1, as the difference of total energies with and without a core hole, corrected on a surface for the hole's periodic images. Each functional takes the same structure, which r²SCAN+rVV10 in our DFT code relaxed, mostly from a learned potential's proposal. Each element's binding energies are tied to one measured line, so the functionals' agreement on their size shows little, and it's their changes between members that test them. The runs have a frozen core, and on our test molecules r²SCAN's 2p shifts of Al, Si, P and S were on average 6 to 7% larger than all-electron PySCF's, by up to 0.6 eV, and some metals' were off by as large a share or more. A small shift whose initial- and final-state parts nearly cancel can be off by a larger one. A member with unlike atoms of an element gives the sort that its note names. Unless the quantity names an element, that atom can be of another element from one member to the next, as the one that binds comes first. Outside metals each face has its own zero, its vacuum level, so a change of binding energy between faces includes that of their potentials, and spectra wouldn't show it as it stands. Members can differ in their site and coverage, and their own records have the known errors."], "members": [{"member": "AlMe3", "note": "1s of surface O bonded to H and Si, and to Al of the species; its sort is unchecked against measurements", "r²SCAN": 0.8, "HSE06": 0.79, "PBEsol": 0.72}, {"member": "GaMe3", "note": "1s of surface O bonded to H and Si, and to Ga of the species; its sort is unchecked against measurements", "r²SCAN": 0.32, "HSE06": 0.33, "PBEsol": 0.27}, {"member": "InMe3", "note": "1s of surface O bonded to H and Si, and to In of the species; its sort is unchecked against measurements", "r²SCAN": 0.24, "HSE06": 0.25, "PBEsol": 0.18}], "agreement": {"margin": 0.1, "all methods": {"on_each_member's_sign": {"agree": 3, "disagree": 0}, "on_each_pair's_order": {"agree": 2, "disagree": 0, "too_close_to_tell": 1}}, "HSE06 against r²SCAN": {"on_each_member's_sign": {"agree": 3, "disagree": 0}, "on_each_pair's_order": {"agree": 2, "disagree": 0, "too_close_to_tell": 1}, "mean_difference": 0.00333, "mean_absolute_difference_as_percent_of_the_mean_size": 2.2, "mean_absolute_difference_in_changes_between_members_as_percent_of_their_mean_size": 3.6}, "PBEsol against r²SCAN": {"on_each_member's_sign": {"agree": 3, "disagree": 0}, "on_each_pair's_order": {"agree": 2, "disagree": 0, "too_close_to_tell": 1}, "mean_difference": -0.0633, "mean_absolute_difference_as_percent_of_the_mean_size": 14.0, "mean_absolute_difference_in_changes_between_members_as_percent_of_their_mean_size": 5.4}}}]}